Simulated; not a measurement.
{"formula": "BaAuSeF", "space_group": "Cmme", "property": "surface energy and band edges", "of": {"face": "(1 1 1)", "termination": "half a plane of Au, with Se at 0.20 Å beneath it as cut"}, "method": {"name": "r²SCAN on a slab, with HSE06 for the band edges that are marked so", "program": "dft", "known_error": "In our tests on ten faces, ionisation energies were on average 0.4 eV off in HSE06 and 0.8 in r²SCAN, and up to 1.1 and 1.7 too low (MgO), and seven faces' affinities 0.3 and 0.4 eV off on average, and up to 0.9 and 1.2; the surface energy is untested."}, "notes": ["The cut leaves half of one plane on each side, and a face that ends in a whole plane can have very different values.", "The cut breaks 8.6 Ba–Se (3.44 to 3.48 Å), 4.3 Ba–F (2.67 Å) and 2.1 Au–Se (2.46 Å) bonds per nm², besides 2.1 Au–Au (3.17 Å) contacts, for the two new faces together.", "The slab is bare and stoichiometric. A learned potential (PET-OMat) chose its cut and starting positions, from which r²SCAN relaxed it, with its middle held. A reconstruction may have been missed.", "The remaining notes are on the crystal's structure and ground state.", "In our tests on compounds of Rh, Ir, Pd, Pt or Au with oxygen or a halogen, the gap in r²SCAN was typically 30 to 50% narrower than HSE06's, which may itself be too wide.", "With spin–orbit coupling a gap in r²SCAN is usually too narrow, so it needn't be nearer the real one than the gap without."], "caution": "Some of these results are doubtful; see the notes after them.", "structure": {"cell": {"a": 6.34, "b": 6.42, "c": 9.298}, "sites": [["Ba", "4g", 0, 0.25, 0.3456], ["Au", "4c", 0, 0, 0], ["Se", "4g", 0, 0.25, 0.7991], ["F", "4b", 0.25, 0, 0.5]], "relaxed_in": "r²SCAN", "starting_structure": "a guess, made by putting other elements into another crystal's structure, and relaxing or resizing it with learned potentials", "slab": {"atoms": 80, "thickness_A": 20.3, "surface_cell": {"a": 9.02, "b": 10.33, "gamma": 89.7}}}, "values": {"surface_energy_J_per_m2": 0.46, "ionisation_energy_eV": 5.11, "electron_affinity_eV": 3.12, "ionisation_energy_hse06_eV": 5.47, "electron_affinity_hse06_eV": 3.08, "gap_at_face_eV": 1.99, "tensile_surface_stress_averaged_over_directions_N_per_m": 0.6, "outer_atoms_move_out_from_slab_middle_A": {"Au": 0.09}}, "ground_state": {"method": "r²SCAN", "program": "dft", "energy_above_hull_meV_per_atom": 0, "magnetic_order": "none"}, "notes_on_the_results": {"notes": ["Relaxing forms new Au–Se bonds of 2.48 Å in place of severed ones.", "It moves Au atoms by up to 2.0 Å, so the values are of a face that has rearranged, and may no longer end as it was cut.", "The values leave out spin–orbit coupling, which takes the crystal's gap from 1.99 to 1.82 eV, and can move both band edges."]}, "run_times": {"this_property": ["The learned potential PET-OMat, first guess at the structure, which DFT may not use (8 atoms): 10 s on 4 vCPUs (AMD EPYC).", "The learned potential PET-OMat, screening and relaxations of candidate slabs, 3 runs (at most 128 atoms): from 1.7 min (1 face) to 5.1 min (13 faces) on 16 vCPUs (AMD EPYC), summing to 9.0 min.", "r²SCAN relaxation in a fixed cell, 6 runs (cell with vacuum): from 29 s (32 atoms, 9 k-points, 6 steps) to 84 s (80 atoms, 4 k-points, 6 steps) on 16 vCPUs (AMD EPYC), summing to 5.7 min.", "r²SCAN single point, 5 runs: from 12 s (8 atoms, 64 k-points) to 44 s (32 atoms, 8 k-points, cell with vacuum) on 4 vCPUs (AMD EPYC), summing to 1.9 min.", "r²SCAN single point, 7 runs (cell with vacuum): from 22 s (48 atoms, 4 k-points) to 81 s (80 atoms, 6 k-points) on 16 vCPUs (AMD EPYC), summing to 4.7 min.", "r²SCAN single point with band energies, 3 runs (cell with vacuum): from 60 s (48 atoms, 8 k-points, bands at 15 k-points) to 3.4 min (80 atoms, 9 k-points, bands at 14 k-points) on 16 vCPUs (AMD EPYC), summing to 6.4 min.", "r²SCAN single point with band energies (8 atoms, 75 k-points, bands at 1 k-point): 5 s on 4 vCPUs (AMD EPYC).", "HSE06 single point with band energies (8 atoms, 75 k-points, bands at 3 k-points): 17 s on 16 vCPUs (AMD EPYC).", "HSE06 single point, 3 runs (4 k-points, cell with vacuum): from 52 s (32 atoms) to 2.6 min (48 atoms) on 16 vCPUs (AMD EPYC), summing to 5.7 min.", "Together these used 8.6 vCPU-hours.", "These runs were for 3 cuts of its faces together."]}}